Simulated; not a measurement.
{"formula": "CdZnTe2", "space_group": "P-4m2", "property": "point defect", "of": {"defect": "Te vacancy"}, "method": {"name": "HSE06 supercell at one k-point, with the atoms held where r²SCAN+rVV10 left them after a search in PBEsol, and corrected for its size", "program": "VASP 6.6.1, with our DFT code for the band gap and the permittivities, and pydefect 0.10.1 for the correction", "known_error": "Seven anion vacancies' levels were 0.5 eV from measured ones on average."}, "notes": ["Charges from +2 to −4 were calculated, in a supercell of 48 atoms whose images lie 11.8 Å apart. There, at one mean-value k-point, away from Γ, VASP relaxed 20 defect structures with PBEsol, and then, with r²SCAN+rVV10, the best at each charge that the defect held. A relaxation stops, often at its first step in the second functional, once it is predicted to gain under 4 meV more in the first or 8 meV in the second, and that gain is counted. One that runs out of steps may have up to 50 meV left. The size correction (after Kumagai and Oba) uses a static permittivity of 10.4 to 10.6 by axis.", "Only the nearest neighbours are listed, so longer bonds may be left out.", "The remaining notes are on the crystal's structure and ground state.", "The gap in r²SCAN+rVV10 is typically 20 to 30% too narrow, by our tests.", "With spin–orbit coupling a gap in r²SCAN+rVV10 is usually too narrow, so it needn't be nearer the real one than the gap without."], "caution": "Some of these results are doubtful; see the notes after them.", "structure": {"cell": {"a": 4.436, "c": 6.346}, "sites": [["Cd", "1a", 0, 0, 0], ["Zn", "1c", 0.5, 0.5, 0.5], ["Te", "2g", 0, 0.5, 0.2705]], "relaxed_in": "r²SCAN+rVV10", "starting_structure": "an ordered model of a disordered alloy, made by putting other elements into a structure from the Materials Project or the Crystallography Open Database and relaxing it with the learned potential PET-OMat"}, "values": {"host_band_gap_eV": 1.82, "stable_charges": [2, 0, -2], "transition_levels": [{"charges": "+2/0", "above_valence_band_eV": 0.75, "below_conduction_band_eV": 1.07}, {"charges": "0/-2", "above_valence_band_eV": 1.75, "below_conduction_band_eV": 0.07}]}, "ground_state": {"method": "r²SCAN+rVV10", "program": "our DFT code", "energy_above_hull_meV_per_atom": 12, "magnetic_order": "none"}, "notes_on_the_results": {"notes": ["VASP then ran HSE06 on five of the defect's structures and on the perfect cell, with the atoms held. Those are the states that were stable in r²SCAN or might become so, and the hybrid hasn't tested any other charge. The valence-band top is the perfect cell's highest level, moved by r²SCAN's step from its k-point to the true top, and the gap of 1.8 eV is HSE06's by our DFT code. These values leave out spin–orbit coupling, which narrows the ground state's gap by 0.27 eV.", "As the Fermi level rises through the gap, the defect's charge goes from +2 to 0, then −2. (+2/0) lies 0.75 eV above the valence-band top and 1.07 eV below the conduction-band bottom. It takes more than one electron at once (negative U), and there the charge +1 lies 0.45 eV higher. (0/−2) lies 1.75 eV above the valence-band top and 0.07 eV below the conduction-band bottom. It takes more than one electron at once (negative U), and there the charge −1 lies 0.24 eV higher.", "Counting from the valence-band top, the study from r²SCAN+rVV10's energies, in the same gap, has (+2/0) at 0.56 eV; (0/−2) at 1.58 eV.", "At a charge of +2, its 2 nearest Zn (at first 2.65 Å away) move about 0.7 Å outwards, and its 2 nearest Cd (at first 2.80 Å away) move about 0.6 Å outwards. At a charge of 0, its 2 nearest Zn (at first 2.65 Å away) move about 0.6 Å outwards, and its 2 nearest Cd (at first 2.80 Å away) move about 0.8 Å inwards. At a charge of −2, one Zn atom nearby moves 1.4 Å, and then has 1 Zn at 2.42 Å and 2 Te at 2.76 Å, while one other Zn atom moves 0.7 Å.", "That near the conduction-band bottom, and at so high a charge, (0/−2) may not lie in the gap at all, given the error of the correction for the cell's size.", "The remaining notes are on the crystal's structure and ground state.", "Another structure of this formula, one from the Materials Project in space group I-42d, lies 8 meV per atom below the crystal."]}, "run_times": {"this_property": ["Our DFT code, r²SCAN single point, 2 runs (4 atoms): 5 s (72 k-points) and 7 s (294 k-points) on 4 vCPUs (AMD EPYC).", "Our DFT code, r²SCAN single point with band energies, 3 runs (4 atoms): from 4 s (72 k-points, bands at 13 k-points) to 10 s (72 k-points, bands at 66 k-points) on 4 vCPUs (AMD EPYC), summing to 18 s.", "Our DFT code, HSE06 single point with band energies (4 atoms, 108 k-points, bands at 2 k-points): 22 s on 16 vCPUs (Intel Xeon).", "Our DFT code, r²SCAN DFPT Γ-point phonons, permittivity and Born charges with their ground state (4 atoms, 245 k-points, 700-point k-mesh for the density and further k-points of its own for the field's response): 1.8 min on 4 vCPUs (Intel Xeon Platinum 8375C).", "pydefect, finite-size charge corrections, 26 runs: 2 to 3 s each on 4 vCPUs, summing to 55 s.", "Its runs, timed or not, include those on the perfect crystal, and the semilocal search for the defect's structures."]}}